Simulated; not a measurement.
{"formula": "BaMgTe2O7", "space_group": "Ama2", "property": "lattice thermal conductivity", "of": {"temperature_K": 600}, "method": {"name": "the phonons' Boltzmann equation with three-phonon, four-phonon and isotope scattering, and wave-like tunnelling between branches, on forces from r²SCAN", "program": "The DFT code, phono3py 4.13 and FourPhonon 1.3, with our own scripts for the force constants", "known_error": "In our test of r²SCAN near 300 K on 7 crystals with such strongly damped phonons, it was typically a factor of 1.4 from the measured value, and mostly too low."}, "notes": ["The conductivity is a mean over directions, for the perfect lattice as it is at 0 K, whether or not that survives to this temperature.", "The force constants were fitted to the forces in 70 randomly displaced supercells, with Born charges found by perturbation theory with r²SCAN.", "The strongest bonds set the cubic forces' share, which says little of a loosely held atom.", "The carriers' medians are weighted by the heat that each mode carries, and that of the free path needn't be the product of the other two. These medians follow whichever modes still carry the heat, so more scattering can raise them.", "The carriers' speed along a direction is only its part that way, and the figures that name no direction are of the mean.", "Branches are counted from the lowest at each wavevector.", "The phonons' mesh has 294 wavevectors, and a listed mode's share of the heat is that of all its equivalent wavevectors together. The modes nearest Γ also stand for the longer waves that the mesh misses, so their shares, and those of the lowest frequencies, depend on the mesh.", "Tunnelling between branches is in the conductivity, and is left out of the shares of the heat and of the medians.", "The grains' walls are taken to scatter every phonon. The values by axis within one grain have the bulk crystal's tunnelling.", "An element's sites are numbered in the order in which the structure lists them.", "Wavevectors q are in the reciprocal axes of the conventional cell. After ≡ comes the shortest equivalent one.", "The values leave out spin–orbit coupling.", "The remaining notes are on the crystal's structure and ground state.", "The gap in r²SCAN is typically 20 to 30% too narrow, by our tests."], "caution": "Some of these results are doubtful; see the notes after them.", "values": {"conductivity_W_per_m_K": 2.2, "conductivity_by_axis_W_per_m_K": {"a": 3.2, "b": 1.1, "c": 2.3}, "isotopically_pure_conductivity_W_per_m_K": 2.2, "conductivity_in_100_nm_grains_W_per_m_K": 1.9, "conductivity_by_axis_within_one_100_nm_grain_W_per_m_K": {"a": 2.9, "b": 0.86, "c": 2.0}, "frequency_below_which_heat_is_carried_in_100_nm_grains_cm-1": {"50%": 65, "90%": 318}, "percent_of_heat_by_the_lowest_three_branches_in_100_nm_grains": 57, "lattice_thermal_diffusivity_mm2_per_s": 0.82, "isochoric_heat_capacity_MJ_per_m3_K": 2.7, "heat_carriers": {"median_free_path_nm": 12, "median_speed_km_per_s": 2.6, "median_lifetime_ps": 4.3, "percent_of_heat_capacity_that_carries_half_the_heat": 0.81}, "heat_carriers_along_the_best_direction": {"median_speed_km_per_s": 2.3, "median_lifetime_ps": 2.8, "percent_of_heat_capacity_that_carries_half_the_heat": 1.2}, "heat_carriers_along_the_worst_direction": {"median_speed_km_per_s": 2.2, "median_lifetime_ps": 14, "percent_of_heat_capacity_that_carries_half_the_heat": 0.08}, "frequency_below_which_heat_is_carried_cm-1": {"50%": 58, "90%": 292}, "percent_of_heat_by_frequency_cm-1": {"0 to 50": 38, "50 to 100": 32, "100 to 150": 8, "150 to 200": 5, "200 to 250": 3, "250 to 300": 3, "300 to 350": 2, "350 to 400": 1, "400 to 450": 1, "over 450": 5}, "percent_of_heat_by_branch": {"1": 18, "2": 23, "3": 23, "4": 4, "5": 1, "6": 1, "7 to 66": 31}, "modes_that_carry_the_most_heat": [{"branch": 3, "at": "q = (0, 1/3, 0)", "equivalent_wavevectors": 2, "frequency_cm-1": 31, "speed_km_per_s": 4.1, "lifetime_ps": 27, "percent_of_heat": 4.3}, {"branch": 3, "at": "q = (1/7, 0, 0)", "equivalent_wavevectors": 2, "frequency_cm-1": 52, "speed_km_per_s": 5.3, "lifetime_ps": 11, "percent_of_heat": 3.8}, {"branch": 3, "at": "q = (0, 0, 1/7)", "equivalent_wavevectors": 2, "frequency_cm-1": 43, "speed_km_per_s": 6.2, "lifetime_ps": 12, "percent_of_heat": 3.7}, {"branch": 2, "at": "q = (0, 1/3, 1/7)", "equivalent_wavevectors": 4, "frequency_cm-1": 30, "speed_km_per_s": 3.0, "lifetime_ps": 18, "percent_of_heat": 2.6}, {"branch": 2, "at": "q = (1/7, 0, 1/7)", "equivalent_wavevectors": 4, "frequency_cm-1": 41, "speed_km_per_s": 3.5, "lifetime_ps": 11, "percent_of_heat": 2.5}, {"branch": 3, "at": "q = (0, 1/3, 1/7)", "equivalent_wavevectors": 4, "frequency_cm-1": 47, "speed_km_per_s": 5.4, "lifetime_ps": 5.2, "percent_of_heat": 2.5}, {"branch": 2, "at": "q = (1/7, 1/3, 1/7)", "equivalent_wavevectors": 8, "frequency_cm-1": 44, "speed_km_per_s": 3.4, "lifetime_ps": 6.5, "percent_of_heat": 2.4}, {"branch": 3, "at": "q = (1/7, 0, 1/7)", "equivalent_wavevectors": 4, "frequency_cm-1": 61, "speed_km_per_s": 4.9, "lifetime_ps": 5.5, "percent_of_heat": 2.4}], "heat_capacity_weighted_anharmonic_linewidth_percent_of_frequency": 4.4, "cubic_forces_at_classical_thermal_displacements_percent_of_harmonic": 20, "four_phonon_percent_of_heat_carrying_phonons_scattering": 14, "tunnelling_percent_of_conductivity": 24}, "structure": {"cell": {"a": 5.579, "b": 15.279, "c": 7.324}, "sites": [["Ba", "4b", 0.25, 0.2088, 0], ["Mg", "4b", 0.25, 0.1175, 0.4856], ["Te", "4b", 0.25, 0.4221, 0.7383], ["Te", "4b", 0.25, 0.4263, 0.2553], ["O", "4a", 0, 0, 0.125], ["O", "4b", 0.25, 0.364, 0.4975], ["O", "4b", 0.25, 0.4857, 0.9641], ["O", "8c", 0.0057, 0.1439, 0.6879], ["O", "8c", 0.0061, 0.3444, 0.8089]], "relaxed_in": "r²SCAN", "starting_structure": "a measured one from the Crystallography Open Database"}, "ground_state": {"method": "r²SCAN", "program": "dft", "energy_above_hull_meV_per_atom": 0, "magnetic_order": "none"}, "notes_on_the_results": {"notes": ["The conductivity would be 14% higher without four-phonon scattering, and 1% lower in the relaxation-time approximation.", "Our own correction for the longest sound waves, which phono3py's mesh samples poorly, gives 11% of the conductivity.", "Tunnelling isn't calculated again for the mean values without four-phonon scattering, with one isotope of each element and in grains, but is held at 0.54 W/(m K).", "By the fitted force constants, the lowest optical mode at Γ is 62 cm⁻¹, moving the atoms mostly along c, with 72% of its kinetic energy on Te (54% on Te2 and 17% on Te1), 14% on O and 11% on Ba; and the lowest mode of the waves that double the cell, at the zone-boundary point q = (0, 0, 1) ≡ (0, 1, 0), is 43 cm⁻¹, moving the atoms mostly along a, with 59% of its kinetic energy on Te (32% on Te1 and 28% on Te2) and 31% on O (10% on O1).", "At 600 K its phonons are strongly damped. Heat then also shifts their frequencies, which is left out, and can change the value by a third or more.", "A separate calculation of its harmonic spectrum, by frozen waves, found no imaginary mode at its own wavevectors."]}, "run_times": {"this_property": ["Drawing of randomly displaced supercells: 3 s on 4 vCPUs (AMD EPYC).", "r²SCAN single point, 64 runs: from 11 s (66 atoms, 6 k-points) to 36 s (110 atoms, 6 k-points) on 16 vCPUs (AMD EPYC), summing to 19 min.", "r²SCAN single point, 10 runs: from 21 s to 31 s (both of those: 66 atoms, 4 k-points) on 4 vCPUs (AMD EPYC), summing to 4.3 min.", "r²SCAN DFPT permittivity and Born charges with their ground state (22 atoms, 48 k-points, further k-points of its own for the field's response): 36 s on 16 vCPUs (AMD EPYC).", "phono3py and FourPhonon, phonon Boltzmann transport with three-phonon scattering and randomly sampled four-phonon processes, after a fit of force constants to given forces (22 atoms, 294 three-phonon q-points): 6.1 min on 16 vCPUs (AMD EPYC).", "Together these used 7.0 vCPU-hours."]}}